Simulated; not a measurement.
{"formula": "CsKSnSe2S", "space_group": "C2/m", "property": "effective masses", "method": {"name": "r²SCAN+rVV10 without spin–orbit coupling or phonons, as the bare bands' conductivity masses, averaged over each edge's carriers at 300 K", "program": "The DFT code and BoltzTraP2 26.3.1", "known_error": "In our tests against HSE06 with spin–orbit coupling, r²SCAN's mean masses were 8% off for the electrons of 12 semiconductors and 13% off for the holes of nine, which were mostly too light."}, "notes": ["A carrier's mass is the harmonic mean over directions.", "The distance to the next band is the least at one k-point, among the states within 0.1 eV of the edge.", "Spin–orbit coupling on its heavy atoms can change the masses markedly.", "Coordinates of k are in the reciprocal axes of the conventional cell.", "The remaining notes are on the crystal's structure and ground state.", "The gap in r²SCAN+rVV10 is typically 20 to 30% too narrow, by our tests."], "values": {"electron_mass_mₑ": 0.58, "electron_masses_by_direction_mₑ": {"at 17° from c": 0.5, "along b": 0.51, "at 17° from the normal to the bc plane": 0.85}, "electron_density_of_states_mass_mₑ": 0.54, "effective_density_of_conduction_states_at_300_K_per_cm3": 1e+19, "conduction_bottom_at": "Γ", "distance_to_the_next_conduction_band_eV": 0.21, "hole_mass_mₑ": 1.6, "hole_masses_by_direction_mₑ": {"along b": 0.8, "at 10° from the normal to the ab plane": 2.2, "at 10° from a": 8.0}, "hole_density_of_states_mass_mₑ": 2.1, "effective_density_of_valence_states_at_300_K_per_cm3": 7.6e+19, "valence_top_at": "zone-boundary point k = (0, 0, 0.5)", "distance_to_the_next_valence_band_eV": 0.05}, "structure": {"cell": {"a": 14.416, "b": 7.131, "c": 10.403, "beta": 128.48}, "sites": [["Cs", "4i", 0.201, 0, 0.8283], ["K", "4i", 0.4164, 0, 0.642], ["Sn", "4i", 0.1278, 0, 0.1962], ["Se", "4i", 0.1221, 0, 0.4277], ["Se", "4i", 0.3231, 0, 0.2588], ["S", "4g", 0, 0.2548, 0]], "relaxed_in": "r²SCAN+rVV10", "starting_structure": "a calculated one from the Open Quantum Materials Database"}, "ground_state": {"method": "r²SCAN+rVV10", "program": "dft", "energy_above_hull_meV_per_atom": 4, "magnetic_order": "none"}, "notes_on_the_results": {"notes": ["The remaining notes are on the crystal's structure and ground state.", "The crystal's relaxation began in space group P-1 with 12 atoms in the primitive cell, and ended within 0.03 Å of the higher symmetry of space group C2/m."]}, "run_times": {"this_property": ["r²SCAN+rVV10 single point with band energies, 5 runs (12 atoms, 36 k-points): from 20 s (bands at 71 k-points) to 51 s (bands at 320 k-points) on 16 vCPUs (Intel Xeon), summing to 2.8 min.", "BoltzTraP2, band interpolation and Boltzmann transport (12 atoms, 7 bands, 596 irreducible k-points): 8 s on 4 vCPUs (AMD EPYC).", "Together these used 45 vCPU-minutes."]}}